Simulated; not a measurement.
{"formula": "Pa2NpO7", "space_group": "R-3m", "property": "effective masses", "method": {"name": "r²SCAN without spin–orbit coupling or phonons, as the bare bands' conductivity masses, averaged over each edge's carriers at 300 K", "program": "The DFT code and BoltzTraP2 26.3.1"}, "notes": ["A carrier's mass is the harmonic mean over directions.", "The distance to the next band is the least at one k-point, among the states within 0.1 eV of the edge.", "A density-of-states mass is that of one band with both spins which would hold as many carriers.", "The moments are held in their order, which a real crystal may have lost at 300 K. Another order, even of nearly the same energy, can halve or double a heavy mass.", "Values are capped at 50 mₑ. A heavier mass is only rough, and the interpolation's noise can make it far too light.", "In reality an actinide's 5f bands are much changed by spin–orbit coupling and by correlation, which are left out, so the figures for any edge that is made of them are only a rough guide.", "Coordinates of k are in the reciprocal axes of the conventional cell.", "The remaining notes are on the crystal's structure and ground state.", "Few compounds of Pa have been made, so a missing competing phase is likelier than usual.", "A partly filled 5f shell has several states in r²SCAN, and a calculation can end in one that is up to 0.1 eV per atom above the lowest, with another gap and another ranking of the magnetic orders.", "The ground state's moments on neptunium are the spins alone, without the orbital moments that spin–orbit coupling brings. The real moments on neptunium, and their order, may be quite different, or they may vanish.", "r²SCAN puts the filled 5f levels of neptunium too high and the empty ones too low, so the real gap may be much wider than r²SCAN's, as it was by 1.5 to 2 eV in our tests of three dioxides.", "r²SCAN can choose the wrong magnetic order, or give one to a crystal that really has none."], "caution": "Some of these results are doubtful; see the notes after them.", "values": {"electron_mass_mₑ": 5.6, "electron_masses_by_direction_mₑ": {"in the ab plane": 3.8, "along c": "over 50"}, "electron_density_of_states_mass_mₑ": 7.4, "effective_density_of_conduction_states_at_300_K_per_cm3": 5e+20, "conduction_bottom_at": "zone-boundary point k = (0.5, 0, 0.5)", "distance_to_the_next_conduction_band_of_its_spin_eV": 0.06, "distance_to_the_conduction_bottom_of_the_other_spin_eV": 0.77, "hole_mass_mₑ": 11, "hole_masses_by_direction_mₑ": {"in the ab plane": 7.5, "along c": "over 50"}, "hole_density_of_states_mass_mₑ": 14, "effective_density_of_valence_states_at_300_K_per_cm3": 1.3e+21, "valence_top_at": "zone-boundary point k = (0, 0.5, 1)", "distance_to_the_next_valence_band_of_its_spin_eV": 0.0, "distance_to_the_valence_top_of_the_other_spin_eV": 1.33}, "structure": {"cell": {"a": 3.865, "c": 31.356}, "sites": [["Pa", "6c", 0, 0, 0.4334], ["Np", "3a", 0, 0, 0], ["O", "3b", 0, 0, 0.5], ["O", "6c", 0, 0, 0.0733], ["O", "6c", 0, 0, 0.2211], ["O", "6c", 0, 0, 0.3584]], "relaxed_in": "r²SCAN", "starting_structure": "a calculated one from the Alexandria database"}, "ground_state": {"method": "r²SCAN", "program": "dft", "energy_above_hull_meV_per_atom": 1, "magnetic_order": "ferromagnetic", "kind_of_order_is_decided_in_this_method": false}, "notes_on_the_results": {"notes": ["Electrons, whose edge lies at the zone-boundary point k = (0.5, 0, 0.5): 3.75 mₑ in the ab plane and 150 along c, with a harmonic mean of 5.56. Their density-of-states mass, that of one band with both spins which would hold as many carriers as all their valleys do, is 7.36 mₑ. At the edge's own wavevector, the next band of its spin lies 0.38 eV higher. Among the states within 0.1 eV of the edge, that vertical distance falls to about 0.06 eV. The other spin's edge lies about 0.77 eV higher.", "The valence band comes within 0.02 eV of its top at the zone-boundary point k = (0.5, 0, 0.5) too.", "Holes, whose edge lies at the zone-boundary point k = (0, 0.5, 1): 7.52 mₑ in the ab plane and 59 along c, with a harmonic mean of 10.6. Their band comes within 0.02 eV of that edge at the zone-boundary point k = (0.5, 0, 0.5), where the gap counts as direct. Their density-of-states mass, that of one band with both spins which would hold as many carriers as all their valleys do, is 13.8 mₑ. At the edge's own wavevector, the next band of its spin lies 0.01 eV lower. Among the states within 0.1 eV of the edge, that vertical distance falls to zero. The other spin's edge lies about 1.33 eV lower.", "HSE06 puts a band edge in another valley, so the masses may differ from these.", "The gap of these bands, 1.14 eV, is well under HSE06's, 3.17, so their edges may be other states than the real ones, or have other shapes.", "The remaining notes are on the crystal's structure and ground state.", "The magnetic order is undecided, since the lowest states are too close to rank with confidence."], "on_the_method": {"known_error": "We have no test on magnets or on bands as narrow as its electrons' and holes', whose masses depend strongly on the functional, and whose real carriers often hop as small polarons."}}, "run_times": {"this_property": ["r²SCAN single point with band energies, 5 runs (10 atoms, 392 k-points, spin-polarised): from 13 s (bands at 39 k-points) to 40 s (bands at 320 k-points) on 16 vCPUs, summing to 2.2 min.", "BoltzTraP2, band interpolation and Boltzmann transport (10 atoms, 6 bands, 251 irreducible k-points): 6 s on 4 vCPUs (AMD EPYC).", "Together these used 36 vCPU-minutes."]}}